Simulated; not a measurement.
{"step": "MoCp2* → Mo(Cp)* + (Cp)*", "abbreviations": {"Cp": "cyclopentadienyl, C5H5"}, "face": "β-Mo₂N(001)", "about": "Part of a network of reactions for the thermal atomic layer deposition of Mo2N on itself. The slab was cut from the crystal at rev-vdW-DF2's lattice (a = 4.244, c = 7.987 Å), and is 10.3 Å thick, with its lowest 67% of atoms held and Mo and N outermost. In rev-vdW-DF2 it had the lowest surface energy of 12 endings with the film's own formula, of 8 low-index faces that aren't polar, each in its smallest cell. In rev-vdW-DF2's tests of this slab with Cl, CO and an adatom, a finer k-mesh than the energies' moved an energy of adsorption by up to 0.03 eV (1.3%), a wider cell (where the site was the same) by 0.01 eV (0.4%), and more held layers by 0.01 eV (0.6%), where the percentages are of those energies' mean size. In rev-vdW-DF2 3.5% of the bulk crystal's phonon modes are imaginary, down to 125i cm⁻¹, so it may distort, though this slab didn't. By that functional's static energies this ending would take up more N wherever the film is stable, so a lone fragment here binds to a face that would probably be partly covered. Vibrations are taken on a rigid slab, so by the reduced mass the stretch of a bond to one of its N, other than H's, can be a quarter or more too low. The film is taken to be this form of the crystal, though it may grow in another, or be amorphous.", "method": "Plane-wave PAW DFT in our DFT code. rev-vdW-DF2 made the structures and vibrations, from starts that learned potentials proposed, and r²SCAN+rVV10, optB88-vdW and RPBE are single points on those structures. optB88-vdW is close kin to rev-vdW-DF2, so their agreement shows little, and RPBE has no dispersion, so it binds large fragments too weakly. A star marks what is adsorbed. Each fragment is alone in its cell on a clean face, where a film that grows is crowded and rough. Energies are electronic, with no zero-point energy unless they say so. The slab is Mo108N54, with its lowest 108 atoms held, in a cell of 1.62 nm² by 27.5 Å, with a dipole correction. Its k-mesh is 2×2 shifted for structures and 2×2 shifted for energies, which are extrapolated from a Gaussian smearing of 0.2 eV. Each energy had a search for lower electronic states. rev-vdW-DF2's also tested for a magnet, and the other methods have spin only where it found one. Wavenumbers are with the slab held still, so by the reduced mass the stretch of a bond to one of its atoms is too low, by up to about half where that atom is much the lighter. Reactants and products are each at their lowest found, and apart, from runs that aren't among those timed here. Atoms count as bonded within 1.22 times the sum of their covalent radii plus 0.1 Å, and hollows of different stacking aren't told apart.", "search": "The learned potential PET-MAD began 32 scans, and refined the lowest, which it also tried at 24 other places. Another learned potential climbed from 32 copies of the lowest tops. DFT tried 2 of the lowest paths, and a lower one may exist. Moves between sites and conformers are taken to be faster than the step. One calculator jumped between all these structures, which is the likely cause of any warning on its trajectory's energy.", "known_errors": ["Against 15 barriers of small molecules on Ru, Rh, Ir and NiAl, derived from measurements (three are those of functionals that match molecular beams, one of them RPBE), the mean absolute error was 0.41 eV (46% of the mean size) in rev-vdW-DF2, 0.50 (55%) in r²SCAN+rVV10, 0.35 (39%) in optB88-vdW and 0.16 (18%) in RPBE. On average rev-vdW-DF2 put the 7 from the gas 0.56 eV (77%) too low, the 5 splittings on the surface 0.29 eV (31%) too low and the 3 recombinations 0.28 eV (22%) too high. In rev-vdW-DF2, 29 differences between them of over 0.2 eV (0.87 on average) were 58% off, and 86% had the right sign. So rev-vdW-DF2 missed our pass mark (0.2 eV and 25%, with differences under 50% off and 85% right in sign). RPBE met it. Trends between faces are barely tested. No measured case had a halogen, a precursor or a large ligand, or was on Mo or a silicide.", "In all 26 whole reactions that were checked against tabulated enthalpies (of metal halides, carbonyls and RuO₄), all four methods put the way from the gaseous precursor to the film too far uphill, by a mean 1.6 to 1.9 eV a molecule (47% to 57% of the mean size). Their spread doesn't show this error, and how it's shared among the steps is unknown.", "A random 162 steps were searched again on PET-MAD alone, about three times as hard and from another seed. In rev-vdW-DF2 its top was over 0.1 eV lower (about 14% of a typical barrier) in 24, and that much higher in 11. Only 10 of the lower ones were converged saddles that lead to the products, and those were at most 0.5 eV lower.", "As a test of the program alone, VASP made r²SCAN+rVV10 single points on the same structures for 1099 steps of smaller fragments without spin. Its barriers differed from our DFT code's by a mean 0.004 eV (0.6% of their mean size), and by at most 0.03."], "outcome": "The top is a saddle that was converged on DFT's forces, with a negative curvature along its mode. DFT relaxations from its two sides gave the structures before and after it. Those could stop at 0.05 eV/Å, so either may be a shelf and no true minimum.", "top_above_the_reactants_eV": {"rev-vdW-DF2": 0.51, "r²SCAN+rVV10": 0.58, "optB88-vdW": 0.5, "RPBE": 0.58, "range": "0.08 eV, 15% of their mean size (0.08 eV without RPBE)"}, "reaction_energy_eV": {"rev-vdW-DF2": 0.05, "r²SCAN+rVV10": 0.07, "optB88-vdW": -0.02, "RPBE": -0.25, "range": "0.32 eV, of values near zero (0.09 eV without RPBE)", "signs": "differ, but only by RPBE's"}, "rates": {"about": "By transition-state theory, at kT/h over the highest in free energy of the top and the two sides, with no tunnelling, diffusion or count of equivalent paths. Where two fragments meet, a constant is per site, and is to be multiplied by both coverages. The adsorbate's atoms vibrate harmonically on a rigid slab, with imaginary modes and those under 50 cm⁻¹ raised to that, which understates the entropy of what is loosely bound.", "°C": [200, 300, 400], "forward": {"rev-vdW-DF2_zero_point_change_to_the_top_eV": -0.07, "rev-vdW-DF2_prefactor_over_the_top_at_300_°C_per_s": "6.5e+13", "log10_rate_constant_per_s": {"rev-vdW-DF2": [9.0, 9.9, 10.6], "r²SCAN+rVV10": [8.2, 9.3, 10.1], "optB88-vdW": [9.0, 10.0, 10.6], "RPBE": [8.2, 9.3, 10.1], "range": [0.8, 0.7, 0.5], "range_without_RPBE": [0.8, 0.7, 0.5]}}, "backward": {"rev-vdW-DF2_zero_point_change_to_the_top_eV": -0.07, "rev-vdW-DF2_prefactor_over_the_top_at_300_°C_per_s": "7.4e+12", "log10_rate_constant_per_s": {"rev-vdW-DF2": [8.7, 9.5, 10.0], "r²SCAN+rVV10": [8.1, 9.0, 9.7], "optB88-vdW": [8.0, 8.9, 9.6], "RPBE": [4.7, 6.2, 7.3], "range": [4.0, 3.3, 2.7], "range_without_RPBE": [0.7, 0.6, 0.4]}}}, "in_rev-vdW-DF2": {"apart": {"MoCp2*": "Mo to 4 Mo and 1 N; C to 2 Mo (×2); H to 1 Mo (×2); C to 1 Mo (×2)", "Mo(Cp)*": "Mo to 4 Mo and 1 N", "(Cp)*": "C to 1 Mo (×2); C to 2 Mo (×2); H to 1 Mo (×2)"}, "along_the_path": {"before": {"eV_against_the_top_on_the_structures_mesh": -0.38, "parting_Mo1–C20_Å": 2.45, "bonded": "Mo to 4 Mo; C to 1 Mo (×5); C to 2 Mo"}, "top": {"eV_against_the_top_on_the_structures_mesh": 0.0, "parting_Mo1–C20_Å": 3.39, "bonded": "Mo to 5 Mo; C to 1 Mo (×4); C to 2 Mo"}, "after": {"eV_against_the_top_on_the_structures_mesh": -0.2, "parting_Mo1–C20_Å": 3.59, "bonded": "Mo to 5 Mo; C to 1 Mo (×3); C to 2 Mo (×2); H to 1 Mo (×2)"}}, "at_the_top": {"bonds_to_the_slab_Å": {"Mo1–Mo(s)": [2.53, 2.62, 2.63, 2.73, 3.37], "C8–Mo(s)": [2.66], "C12–Mo(s)": [2.49], "C16–Mo(s)": [2.31], "C18–Mo(s)": [2.31, 2.61], "C20–Mo(s)": [2.35]}, "own_bonds_Å": {"Mo1–C2": 2.36, "Mo1–C4": 2.36, "C2–C4": 1.43, "Mo1–C6": 2.35, "C4–C6": 1.43, "Mo1–C8": 2.31, "C6–C8": 1.44, "Mo1–C10": 2.34, "C2–C10": 1.43, "C8–C10": 1.44, "C12–C14": 1.4, "C14–C16": 1.44, "C16–C18": 1.46, "C12–C20": 1.46, "C18–C20": 1.47}, "bader_charge_e": -0.72, "bader_charges_e": {"Mo1": 0.46, "C2": -0.14, "C4": -0.14, "C6": -0.13, "C8": -0.21, "C10": -0.13, "C12": -0.17, "C14": -0.04, "C16": -0.19, "C18": -0.24, "C20": -0.22}, "work_function_eV": {"clean": 4.16, "with_it": 3.75}, "d_band_centre_of_the_bonded_atoms_when_clean_eV": -0.33, "largest_move_of_a_slab_atom_Å": 0.17, "wavenumbers_cm-1": "137i 69 71 89 97 134 140 144 148 177 224 250 294 306 328 339 564 565 567 616 655 731 756 758 772 776 793 805 810 852 854 882 887 923 954 964 975 999 1020 1025 1043 1059 1084 1176 1223 1243 1280 1312 1335 1339 1389 1392 1415 2654 2884 2922 3078 3095 3112 3122 3135 3149 3151", "structure_Å": "Mo1 0.00 0.00 1.31; C2 -0.15 0.72 3.55; H3 0.61 1.35 3.99; C4 -0.16 -0.71 3.56; H5 0.59 -1.35 4.00; C6 -1.32 -1.16 2.86; H7 -1.64 -2.19 2.73; C8 -2.03 0.01 2.41; H9 -3.06 0.01 1.99; C10 -1.31 1.17 2.85; H11 -1.62 2.21 2.71; C12 3.85 1.41 2.16; H13 3.22 2.23 2.48; C14 5.23 1.34 2.32; H15 5.86 2.17 2.66; C16 5.73 0.02 2.00; H17 6.63 -0.39 2.45; C18 4.55 -0.76 1.63; H19 4.51 -1.85 1.92; C20 3.36 0.08 1.76; H21 2.50 -0.35 2.29; Mo(s) -0.19 -0.01 -2.05; Mo(s) 2.05 0.01 -0.18; Mo(s) -2.25 -0.01 -0.25; Mo(s) -0.15 2.12 -0.22; Mo(s) -0.13 -2.14 -0.22; Mo(s) 4.20 2.13 -0.20; Mo(s) 6.18 0.00 -0.26; Mo(s) 4.20 -2.10 -0.23"}}, "notes": ["Whatever has over nine atoms other than H is in a wider cell than the rest. Each energy is taken against its own cell's clean slab."], "doubts": ["Some of these results are doubtful; see the notes after them."], "notes_on_the_results": {"doubts": ["MoCp2* has a ring that lies on the slab, and holds its Mo by only one carbon, so it's well on the way to splitting."]}, "run_times": ["a search for a fragment's poses with the learned potential PET-MAD (183 atoms): 1,844 s on 16 vCPUs (AMD EPYC).", "a search for a step's saddles with the learned potential PET-MAD (183 atoms): 2,014 s on 16 vCPUs (Intel Xeon).", "rev-vdW-DF2 search for a saddle and its ends in our DFT code, with the learned potential PET-MAD choosing the steps, 2 runs (183 atoms): 1,369 to 5,251 s each on 16 vCPUs (AMD EPYC, Intel Xeon).", "rev-vdW-DF2 relaxation of a slab in our DFT code (162 atoms): 446 s on 16 vCPUs (Intel Xeon).", "rev-vdW-DF2 single point on a slab in our DFT code, with a search for lower electronic states, 3 runs (162 to 183 atoms): 73 to 807 s each on 16 vCPUs (AMD EPYC, Intel Xeon).", "r²SCAN+rVV10 single point on a slab in our DFT code, with a search for lower electronic states, 2 runs (162 to 183 atoms): 211 to 229 s each on 16 vCPUs (AMD EPYC).", "optB88-vdW single point on a slab in our DFT code, with a search for lower electronic states, 2 runs (162 to 183 atoms): 88 to 196 s each on 16 vCPUs (Intel Xeon).", "RPBE single point on a slab in our DFT code, with a search for lower electronic states, 2 runs (162 to 183 atoms): 68 to 96 s each on 16 vCPUs (AMD EPYC).", "searches for saddles and their ends with a learned potential, and not DFT (183 atoms): 28 s on one shared H100.", "rev-vdW-DF2 force constants of an adsorbate by finite differences in our DFT code, 4 runs (183 atoms): 1,756 to 4,826 s each on 16 vCPUs (AMD EPYC, Intel Xeon)."]}